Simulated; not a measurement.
{"formula": "YAg5Te4", "space_group": "Immm", "property": "spin–orbit splittings at the band edges", "method": {"name": "r²SCAN with spin–orbit coupling", "program": "dft", "known_error": "In our tests on 11 semiconductors with no atom heavier than tellurium, r²SCAN's split-off energies were typically 5% under the measured ones (in Carrier and Wei, arXiv:cond-mat/0403409), while its gaps are usually too narrow, and its spin splittings have had only one test against measurement (Sakano et al., arXiv:1205.3005)."}, "notes": ["The bands, and so the gap, were made self-consistent with spin–orbit coupling, with no atom moved.", "The crystal has an inversion, which with time reversal keeps every level twofold, so no band's spins are split.", "The remaining notes are on the crystal's structure and ground state.", "r²SCAN+rVV10 puts Cu's and Ag's filled d levels too high, so such a compound's gap is typically 0.6 to 1.1 eV too narrow, and can close."], "caution": "Some of these results are doubtful; see the notes after them.", "structure": {"cell": {"a": 4.428, "b": 8.355, "c": 14.779}, "sites": [["Ag", "2a", 0, 0, 0], ["Ag", "8l", 0, 0.2164, 0.3124], ["Y", "2d", 0.5, 0, 0.5], ["Te", "4h", 0, 0.2666, 0.5], ["Te", "4j", 0.5, 0, 0.2886]], "relaxed_in": "r²SCAN+rVV10", "starting_structure": "a calculated one from the Alexandria database"}, "values": {"r²SCAN_gap_without_the_coupling_eV": 0.35, "r²SCAN_gap_with_the_coupling_eV": 0.28, "valence_top_at": "Γ", "conduction_bottom_at": "Γ", "valence_spin_splitting_meV": 0, "valence_spin_splitting_coefficient_α_eV_Å": 0, "conduction_spin_splitting_meV": 0, "conduction_spin_splitting_coefficient_α_eV_Å": 0}, "ground_state": {"method": "r²SCAN+rVV10", "program": "dft", "energy_above_hull_meV_per_atom": 90, "magnetic_order": "none"}, "notes_on_the_results": {"notes": ["Without the coupling, the valence edge at Γ has three levels within 549 meV. With it, the second pair of levels there lies 422 meV lower than the first, and the third 878 meV lower. The closest fit to one threefold level has a split-off energy of 546 meV. That doesn't count as a value, since levels so far apart may be unrelated, and fit by chance.", "Without the coupling, the conduction edge isn't a threefold level that lies clear of the other bands, so it gets no split-off energy."]}, "run_times": {"this_property": ["r²SCAN single point, 2 runs (10 atoms): 9 s (45 k-points) and 15 s (135 k-points) on 4 vCPUs (AMD EPYC).", "r²SCAN single point with band energies (10 atoms, 96 k-points, bands at 108 k-points): 13 s on 16 vCPUs (AMD EPYC).", "r²SCAN single point with band energies (10 atoms, 96 k-points, bands at 4 k-points): 10 s on 4 vCPUs (AMD EPYC).", "r²SCAN+SOC single point with band energies (10 atoms, 72 k-points, with a search for the band edges over many further k-points): 17 s on 16 vCPUs (AMD EPYC).", "Together these used 10 vCPU-minutes."]}}